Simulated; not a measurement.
{"formula": "BaGa2GeO6", "space_group": "C2/c", "property": "orbital make-up of the electronic states", "method": {"name": "r²SCAN, with Löwdin's projections of the states", "program": "our DFT code", "known_error": "In our tests on 61 crystals, our DFT code and VASP agreed within 0.05 eV on a centre and 1 point on a share nine times in ten, but another choice of orbitals often changes a share by 10 to 60% of itself, and typically moves a centre by 0.1 eV, or by 0.3 for an early metal's d and 0.7 for a metal's p."}, "notes": ["Our DFT code projects the states on free atoms' orbitals, made orthogonal by Löwdin's method, and our own script averages over energy, so counts and shares are approximate.", "A shell's centre is the mean energy of the middle 80% of its filled states, over all its element's atoms, and its marks are the means around their 10% and 90% points. Its count includes its share of the bonds, so a formally empty shell has one too.", "What a shell has below the lowest energy that is counted, as in the 2s bands of N, O and F, is left out, so its count can be short.", "Energies are from the valence-band top, and states are counted down to −12 eV, or −17 for Ba 5p, Ga 4s and Ge 4s. A shell may have gaps between its marks, so its centre is a mean and needn't be a level. Weight in a distant band can pull a mark far out, and the centre too.", "The shares of the highest filled and the lowest empty state are means over any states that are degenerate with them. Those within 0.3 eV can differ, since a flatter band nearby can outweigh that state.", "The empty d shell of Ba is projected on for the shares, and not for the counts.", "The d shell of Ba is wide enough to take in part of the neighbours' states, so its weight in the filled states can be too high.", "These states are calculated without spin–orbit coupling, which would split Ba 5p.", "The remaining notes are on the crystal's structure and ground state.", "The gap in r²SCAN is typically 20 to 30% too narrow, by our tests."], "caution": "Some of these results are doubtful; see the notes after them.", "values": {"filled_shells": {"Ba 5p": {"electrons_per_atom": 5.9, "centre_eV": -10.0, "lower_mark_eV": -10.1, "upper_mark_eV": -8.7}, "Ga 4s": {"electrons_per_atom": 0.5, "centre_eV": -5.47, "lower_mark_eV": -7.9, "upper_mark_eV": -3.0}, "Ga 4p": {"electrons_per_atom": 0.8, "centre_eV": -3.01, "lower_mark_eV": -5.4, "upper_mark_eV": -1.2}, "Ge 4s": {"electrons_per_atom": 0.5, "centre_eV": -7.28, "lower_mark_eV": -9.0, "upper_mark_eV": -4.8}, "Ge 4p": {"electrons_per_atom": 1.0, "centre_eV": -4.02, "lower_mark_eV": -5.9, "upper_mark_eV": -2.3}, "O 2p": {"electrons_per_atom": 5.1, "centre_eV": -1.99, "lower_mark_eV": -5.3, "upper_mark_eV": -0.4}}, "shares_within_0.3_eV_of_the_valence_band_top_percent": {"O 2p": 95, "Ga 4p": 1, "Ba 5d": 1, "the rest": 3}, "shares_within_0.3_eV_of_the_conduction_band_bottom_percent": {"Ga 4s": 23, "O 2p": 9, "Ge 4s": 6, "Ga 4p": 5, "Ba 5d": 1, "the rest": 55}, "shares_of_the_highest_filled_state_percent": {"O 2p": 98, "the rest": 2}, "shares_of_the_lowest_empty_state_percent": {"Ga 4s": 23, "O 2p": 7, "Ge 4s": 6, "Ga 4p": 4, "Ba 5d": 1, "the rest": 59}}, "structure": {"cell": {"a": 11.437, "b": 9.546, "c": 6.595, "beta": 122.06}, "sites": [["Ba", "4e", 0, 0.1972, 0.25], ["Ga", "8f", 0.2046, 0.4414, 0.1339], ["Ge", "4e", 0, 0.8153, 0.25], ["O", "8f", 0.104, 0.0813, 0.6888], ["O", "8f", 0.1092, 0.2759, 0.0106], ["O", "8f", 0.1722, 0.445, 0.3846]], "relaxed_in": "r²SCAN", "starting_structure": "a calculated one from the Alexandria database"}, "ground_state": {"method": "r²SCAN", "program": "our DFT code", "energy_above_hull_meV_per_atom": 102, "magnetic_order": "none"}, "notes_on_the_results": {"notes": ["The highest energy at which Ba 5p holds most of the states is −9.85 eV, and the next band begins 1.70 eV above that.", "The rest of the states lies in shells that aren't named, such as most elements' outer s, or in no orbital, as between the atoms. At the conduction-band bottom it is so large that the named shells are a poor description. Most metals' empty p shells aren't projected on, so their neighbours' counts and shares take in part of that weight."]}, "run_times": {"this_property": ["Our DFT code, r²SCAN single point with density of states, 2 runs (20 atoms, 80 k-points, 640-point k-mesh for the density of states): 41 to 44 s each on 16 vCPUs (AMD EPYC).", "Of these, the runs added for the analysis of the shells (methods run: r²SCAN) used 12 vCPU-minutes.", "Of these, the runs added for the analysis of the band edges (methods run: r²SCAN) used 11 vCPU-minutes.", "A calculation may also rest on runs that weren't added for it."]}}